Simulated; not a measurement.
{"formula": "CaRhN", "space_group": "P4/mmm", "property": "plasma frequency and Fermi velocity", "method": {"name": "r²SCAN", "program": "The DFT code and BoltzTraP2 26.3.1", "known_error": "In our tests on 28 metals, its plasma frequencies missed the measured ones by 13% in the median and were mostly too high, most of all in the magnets Fe and FeSn, at 1.7 and 2.6 times the measured."}, "notes": ["BoltzTraP2 interpolated the bands from 900 irreducible k-points. The sums over the Fermi surface are at 300 K, without spin–orbit coupling. The plasma frequency is Drude's, unscreened. All electrons are taken to have one mean free path λ, which isn't calculated. Correlations that make electrons heavier are left out."], "caution": "Some of these results are doubtful; see the notes after them.", "values": {"plasma_frequency_eV": 5.89, "rms_fermi_velocity_1e5_m_per_s": 7.45, "resistivity_times_mean_free_path_1e-16_ohm_m2": 10.8, "lowest_plasma_frequency_eV": 2.53, "highest_plasma_frequency_eV": 9.56, "resistivity_times_mean_free_path_along_best_axis_1e-16_ohm_m2": 4.24, "resistivity_times_mean_free_path_along_worst_axis_1e-16_ohm_m2": 47.8}, "structure": {"cell": {"a": 3.59, "c": 3.746}, "sites": [["Ca", "1a", 0, 0, 0], ["Rh", "1d", 0.5, 0.5, 0.5], ["N", "1c", 0.5, 0.5, 0]], "relaxed_in": "r²SCAN", "starting_structure": "a calculated one from the Alexandria database"}, "ground_state": {"method": "r²SCAN", "program": "dft", "energy_above_hull_meV_per_atom": 0, "magnetic_order": "none"}, "notes_on_the_results": {"notes": ["The plasma frequency is 2.53 eV in the ab plane and 9.56 along c, with a root mean square of 5.89. On their own k-mesh, these sums have 0.39 states per eV and atom at the Fermi level.", "The resistivity times λ is 47.8 × 10⁻¹⁶ Ω m² in the ab plane and 4.24 along c, with a harmonic mean of 10.8.", "Its free electrons move almost only along one direction. Such a metal often opens a gap by a Peierls distortion, which needs a larger cell or less symmetry than the relaxation allows."]}, "run_times": {"this_property": ["r²SCAN single point with band energies, 5 runs (3 atoms, 896 k-points): from 7 s to 11 s (both of those: bands at 320 k-points) on 4 vCPUs (AMD EPYC), summing to 48 s.", "BoltzTraP2, band interpolation and Boltzmann transport, 3 runs (3 atoms, 3 bands): from 8 s (150 irreducible k-points) to 11 s (900 irreducible k-points) on 4 vCPUs (Intel Xeon), summing to 27 s.", "Together these used 5.0 vCPU-minutes."]}}